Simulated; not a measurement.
{"formula": "Ca3N2", "space_group": "R-3c", "property": "point defect", "of": {"defect": "P on N's site"}, "method": {"name": "HSE06 supercell at one k-point, with the atoms held where r²SCAN left them after a search in PBEsol, and corrected for its size", "program": "VASP 6.6.1, with our DFT code for the band gap and the permittivities, and pydefect 0.10.1 for the correction", "known_error": "This sort of defect wasn't checked systematically, but donors' levels deeper than 0.1 eV were 0.3 eV from measured ones on average, and anion vacancies' 0.5 eV; it binds localised holes less deeply than our study in r²SCAN, by up to 2 eV in the widest gaps."}, "notes": ["Charges from +4 to −2 were calculated, in a supercell of 60 atoms whose images lie 10.9 Å apart. There, at one mean-value k-point, away from Γ, VASP relaxed 23 defect structures with PBEsol, and then, with r²SCAN, the best at each charge that the defect held. A relaxation stops, often at its first step in the second functional, once it is predicted to gain under 4 meV more in the first or 8 meV in the second, and that gain is counted. One that runs out of steps may have up to 50 meV left. The size correction (after Kumagai and Oba) uses a static permittivity of 13 to 20 by axis.", "An electron that might trap itself beside it wasn't sought. Only the nearest neighbours are listed, so longer bonds may be left out.", "The remaining notes are on the crystal's structure and ground state.", "A real form can lie above another if it is made at high pressure or temperature. DFT can also misrank two forms, as r²SCAN puts rutile above anatase, and hcp Co above bcc.", "The gap in r²SCAN is typically 20 to 30% too narrow, by our tests."], "caution": "The crystal's structure or ground state is in some doubt; see the notes after the results.", "structure": {"cell": {"a": 6.162, "c": 16.507}, "sites": [["Ca", "18e", 0.2991, 0, 0.25], ["N", "12c", 0, 0, 0.1461]], "relaxed_in": "r²SCAN", "starting_structure": "a calculated one from the Materials Project"}, "values": {"host_band_gap_eV": 1.72, "stable_charges": [1, 0], "transition_levels": [{"charges": "+1/0", "above_valence_band_eV": 0.15, "below_conduction_band_eV": 1.57}]}, "ground_state": {"method": "r²SCAN", "program": "our DFT code", "energy_above_hull_meV_per_atom": 17, "magnetic_order": "none"}, "notes_on_the_results": {"notes": ["VASP then ran HSE06 on three of the defect's structures and on the perfect cell, with the atoms held. Those are the states that were stable in r²SCAN or might become so, and the hybrid hasn't tested any other charge. The valence-band top is the perfect cell's highest level, moved by r²SCAN's step from its k-point to the true top, and the gap of 1.7 eV is HSE06's by our DFT code.", "As the Fermi level rises through the gap, the defect's charge goes from +1 to 0. (+1/0) lies 0.15 eV above the valence-band top and 1.57 eV below the conduction-band bottom. No negative state was found to be stable in the gap.", "Counting from the valence-band top, the study from r²SCAN's energies, in the same gap, has (+1/0) at 0.22 eV. That study's energy at a charge of +1 isn't plain r²SCAN's, whose self-interaction tends to spread a carrier. The trapped hole's energy is taken from its orbital, as calculated in the same structure without that carrier.", "At a charge of 0, it has 6 Ca at 2.65 to 2.92 Å, where N had 6 Ca at 2.40 to 2.52 Å, and lies 0.4 Å off the site. At a charge of +1, with one unpaired electron and 58% of the atoms' spin on one N, it has 6 Ca at 2.65 to 2.99 Å, where N had 6 Ca at 2.40 to 2.52 Å, and lies 0.5 Å off the site.", "The remaining notes are on the crystal's structure and ground state.", "The crystal lies 17 meV per atom above another structure of this formula, one from the Materials Project in space group Ia-3."]}, "run_times": {"this_property": ["Our DFT code, r²SCAN single point (10 atoms, 4×4×4 k-mesh): 5 s on 4 vCPUs (Intel Xeon 6975P-C).", "Our DFT code, HSE06 single point with band energies (10 atoms, 108 k-points, bands at 1 k-point): 48 s on 16 vCPUs (Intel Xeon).", "Our DFT code, r²SCAN single point with band energies (10 atoms, 100 k-points, bands at 4 k-points): 6 s on 4 vCPUs (Intel Xeon).", "Our DFT code, r²SCAN DFPT Γ-point phonons, permittivity and Born charges with their ground state (10 atoms, 5×5×5 k-mesh, further k-points of its own for the field's response): 27 s on 16 vCPUs (AMD EPYC).", "pydefect, finite-size charge corrections, 31 runs: 2 to 4 s each on 4 vCPUs, summing to 76 s.", "Its runs, timed or not, include those on the perfect crystal, and the semilocal search for the defect's structures."]}}